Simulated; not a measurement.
{"formula": "In7GaO12", "space_group": "C2/c", "property": "Bader charges", "method": {"name": "r²SCAN, with Bader's analysis of the density", "program": "our DFT code", "known_error": "In our tests on over 100 crystals, our DFT code's and VASP's mean charges of an element differed by 0.01 e in the median, and by about 0.3 e at most, in perchlorates, where our DFT code's match a calculation with all the electrons."}, "notes": ["A Bader charge is not an oxidation state: in a salt it's usually smaller, and in an alloy it also counts how the atoms share the space.", "Our own script averages the atoms' charges, and gives any maximum of the density on a bond between two like atoms of a non-metal or metalloid to those atoms.", "The remaining notes are on the crystal's structure and ground state.", "The gap of an oxide of Zn, Cd, In or tetravalent Sn in r²SCAN is often half the real one."], "structure": {"cell": {"a": 14.171, "b": 10.045, "c": 10.043, "beta": 134.84}, "sites": [["In", "4a", 0, 0, 0], ["In", "4e", 0, 0.2204, 0.25], ["In", "4e", 0, 0.7093, 0.25], ["In", "8f", 0.2148, 0.2512, 0.7178], ["In", "8f", 0.2446, 0.4973, 0.5299], ["Ga", "4b", 0, 0.5, 0], ["O", "8f", 0.0841, 0.3729, 0.4545], ["O", "8f", 0.098, 0.1341, 0.7419], ["O", "8f", 0.1269, 0.3665, 0.0392], ["O", "8f", 0.1336, 0.4155, 0.7617], ["O", "8f", 0.1346, 0.1396, 0.2293], ["O", "8f", 0.1398, 0.0983, 0.5065]], "relaxed_in": "r²SCAN", "starting_structure": "an ordered model of a disordered alloy, made by putting other elements into a structure from the Materials Project or the Crystallography Open Database and relaxing it with the learned potential PET-OMat"}, "values": {"mean_charges_e": {"In": 1.95, "Ga": 1.99, "O": -1.3}, "mean_basin_volumes_Å3": {"In": 12.3, "Ga": 7.6, "O": 13.3}}, "ground_state": {"method": "r²SCAN", "program": "our DFT code", "energy_above_hull_meV_per_atom": 19, "magnetic_order": "none"}, "run_times": {"this_property": ["Our DFT code, r²SCAN single point with Bader charges (40 atoms, 72 k-points): 26 s on 16 vCPUs (AMD EPYC)."]}}